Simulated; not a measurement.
{"formula": "La2YPt4Ge3", "space_group": "P-4m2", "property": "optical response and colour of a metal", "method": {"name": "r²SCAN", "program": "dft", "known_error": "In our tests on 21 metals, its reflectance near 633 nm missed the measured one by 4 percentage points in the median, but by 19 to 28 in copper, TiN and AuAl₂, and in an earlier test by 38 in VN."}, "notes": ["The spectrum is that of independent particles, without local fields or spin–orbit coupling. The free electrons' damping isn't calculated, but taken as 0.1 eV. The transitions between bands are smeared by 0.1 eV, and their lifetimes, which would smooth peaks and dips, are left out.", "A reflectance is a flat surface's at normal incidence, and the colour is that of its mirror reflection in daylight. They and ε are means over polarisations. The film is free-standing and has that mean ε, and the sunlight is AM1.5G. The sphere is far smaller than the wavelength, and a value for a range is a mean over photon energy. The dip is the lowest clear local minimum from 390 to 750 nm, and its place is only rough.", "r²SCAN misplaces the f levels of La, so the transitions from or to them are unreliable.", "The lowest plasmon is taken as the first energy at which ε₁ rises through zero with an ε₂ under 2, or under 5 if that zero is sharp. The strongest peak of energy loss can lie far higher. Over 8 eV ε₁ often grazes zero, so the plasmon can be many eV wide, and another zero could have counted. Its energy hasn't been tested against measurement."], "structure": {"cell": {"a": 4.328, "c": 11.166}, "sites": [["La", "2g", 0, 0.5, 0.2741], ["Y", "1a", 0, 0, 0], ["Pt", "1c", 0.5, 0.5, 0.5], ["Pt", "1d", 0, 0, 0.5], ["Pt", "2g", 0, 0.5, 0.8421], ["Ge", "1b", 0.5, 0.5, 0], ["Ge", "2g", 0, 0.5, 0.6202]], "relaxed_in": "r²SCAN", "starting_structure": "a calculated one from the Alexandria database"}, "values": {"unscreened_plasma_energy_of_free_electrons_eV": 3.47, "least_unscreened_plasma_energy_over_polarisations_eV": 3.22, "polarisation_of_plasmon_and_onset": "across c", "lowest_plasmon_eV": 13.77, "interband_onset_eV": null, "reflectance_percent": {"450 nm": 47, "550 nm": 39, "633 nm": 43, "650 nm": 44}, "permittivity_at_633_nm": {"ε1": 3.0, "ε2": 13}, "dip_in_reflectance": {"wavelength_nm": 550, "reflectance_percent": 39}, "interband_ε2": {"0.5 eV": 43, "0.75 eV": 33, "1 eV": 26, "1.25 eV": 19, "1.5 eV": 15, "2 eV": 13, "3 eV": 9.5, "5 eV": 8.6}, "colour_CIELAB": {"L*": 71, "a*": 1, "b*": -5, "C*": 5}, "sunlight_absorbed_by_an_opaque_piece_percent": 49, "daylight_through_a_10_nm_film_percent": 33, "width_of_hyperbolic_range_eV": 0.0, "absorption_of_a_small_sphere_in_water_um2_per_um3": {"400 to 700 nm": 16, "700 to 1350 nm": 8.0}, "mean_interband_ε2_from_800_to_2500_nm": 26}, "ground_state": {"method": "r²SCAN", "program": "dft", "energy_above_hull_meV_per_atom": 111, "magnetic_order": "none"}, "notes_on_the_results": {"notes": ["The free electrons' plasma energy is 3.47 eV (3.6 across c and 3.2 along c). The plasmon is given for light polarised across c, where the crystal conducts best. That polarisation's ε₁ first rises through zero at 1.45 eV, but with an ε₂ of 12 that is too damped to count as a plasmon. The lowest zero that is sharp, or has little loss, is the plasmon at 13.77 eV.", "Up to 8 eV, the mean ε₂ of the transitions between bands has local peaks of 17 at 2.5 eV and 12 at 3.7 eV. For light polarised across c, the ε₂ of the transitions between bands is already over 1 at 0.3 eV, the lowest energy that is looked at, so no onset is given. A clear window, in which it stays under 1 just above the plasmon, is looked for only where the plasmon lies under 5 eV.", "At 633 nm, by axis, ε is 4.9 + 12i across c and −0.78 + 17i along c. Depending on the polarisation, it reflects 39% across c and 52% along c, a contrast of 13 points.", "Between 0.5 and 5 eV, a small sphere of it in water absorbs with its most prominent peak at 2.92 eV, where its cross-section for each volume is 26 μm² per μm³ and ε is 0.08 + 10i for the polarisation that absorbs most. By 5 eV that cross-section has risen further, to 53. The sphere's plasmon needs ε₁ near −3.5 and a small ε₂.", "From 3.71 eV to 5.43 eV, ε₁ is negative for one polarisation and positive for another, and that is the widest of several such stretches. But to count as hyperbolic it has to be larger in size than ε₂ in both, and no such range is 0.05 eV wide. Within that stretch it comes nearest at 4.15 eV, where ε is 2.4 + 12i across c and −2.2 + 11i along c."]}, "run_times": {"this_property": ["r²SCAN single point with independent-particle optics (10 atoms, 294 k-points, 147-point k-mesh for the optics, 185 bands, k·p interpolation between the k-points): 2.9 min on 4 vCPUs (Intel Xeon)."]}}